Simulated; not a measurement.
{"formula": "InGa3N4", "space_group": "P-43m", "property": "Bader charges", "method": {"name": "r²SCAN, with Bader's analysis of the density", "program": "our DFT code", "known_error": "In our tests on over 100 crystals, our DFT code's and VASP's mean charges of an element differed by 0.01 e in the median, and by about 0.3 e at most, in perchlorates, where our DFT code's match a calculation with all the electrons."}, "notes": ["A Bader charge is not an oxidation state: in a salt it's usually smaller, and in an alloy it also counts how the atoms share the space.", "Our own script averages the atoms' charges, and gives any maximum of the density on a bond between two like atoms of a non-metal or metalloid to those atoms.", "The remaining notes are on the crystal's structure and ground state.", "The gap in r²SCAN is typically 20 to 30% too narrow, by our tests."], "values": {"mean_charges_e": {"In": 1.54, "Ga": 1.63, "N": -1.61}, "mean_basin_volumes_Å3": {"In": 14.3, "Ga": 9.6, "N": 13.9}}, "structure": {"cell": {"a": 4.623}, "sites": [["In", "1a", 0, 0, 0], ["Ga", "3c", 0, 0.5, 0.5], ["N", "4e", 0.2645, 0.2645, 0.2645]], "relaxed_in": "r²SCAN", "starting_structure": "a calculated one from the Alexandria database"}, "ground_state": {"method": "r²SCAN", "program": "our DFT code", "energy_above_hull_meV_per_atom": 55, "magnetic_order": "none"}, "run_times": {"this_property": ["Our DFT code, r²SCAN single point with Bader charges (8 atoms, 500 k-points): 6 s on 4 vCPUs (AMD EPYC)."]}}